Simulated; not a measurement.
{"formula": "Au3ZnAl", "space_group": "Cmcm", "property": "plasma frequency and Fermi velocity", "method": {"name": "r²SCAN", "program": "The DFT code and BoltzTraP2 26.3.1", "known_error": "In our tests on 28 metals, its plasma frequencies missed the measured ones by 13% in the median and were mostly too high, most of all in the magnets Fe and FeSn, at 1.7 and 2.6 times the measured."}, "notes": ["BoltzTraP2 interpolated the bands from 1480 irreducible k-points. The sums over the Fermi surface are at 300 K, without spin–orbit coupling. The plasma frequency is Drude's, unscreened. All electrons are taken to have one mean free path λ, which isn't calculated. Correlations that make electrons heavier are left out."], "caution": "The crystal's structure or ground state is in some doubt; see the notes after the results.", "structure": {"cell": {"a": 4.43, "b": 16.429, "c": 4.433}, "sites": [["Au", "4c", 0, 0.06, 0.25], ["Au", "4c", 0, 0.2499, 0.25], ["Au", "4c", 0, 0.4396, 0.25], ["Zn", "4c", 0, 0.6515, 0.25], ["Al", "4c", 0, 0.8493, 0.25]], "relaxed_in": "r²SCAN", "starting_structure": "a calculated one from the Alexandria database"}, "values": {"plasma_frequency_eV": 7.92, "rms_fermi_velocity_1e5_m_per_s": 13.3, "resistivity_times_mean_free_path_1e-16_ohm_m2": 10.6, "lowest_plasma_frequency_eV": 7.82, "highest_plasma_frequency_eV": 7.98, "resistivity_times_mean_free_path_along_best_axis_1e-16_ohm_m2": 10.4, "resistivity_times_mean_free_path_along_worst_axis_1e-16_ohm_m2": 11.1}, "ground_state": {"method": "r²SCAN", "program": "dft", "energy_above_hull_meV_per_atom": 42, "magnetic_order": "none"}, "notes_on_the_results": {"notes": ["The plasma frequency is 7.98 eV along a, 7.97 along c and 7.82 along b, with a root mean square of 7.92. On their own k-mesh, these sums have 0.22 states per eV and atom at the Fermi level.", "The resistivity times λ is 10.4 × 10⁻¹⁶ Ω m² along c, 10.4 along a and 11.1 along b, with a harmonic mean of 10.6.", "The remaining notes are on the crystal's structure and ground state.", "The crystal's relaxation began in space group C2/c with 10 atoms in the primitive cell, and ended within 0.03 Å of the higher symmetry of space group Cmcm.", "Started from a learned potential's guess instead, DFT relaxes the crystal into another form, with space group Cmcm and 16.26 Å³ per atom, which is 7 meV per atom lower, and which the energy above the hull doesn't count."]}, "run_times": {"this_property": ["r²SCAN single point with band energies, 8 runs (10 atoms, 280 k-points): from 11 s (bands at 740 k-points) to 30 s (bands at 572 k-points) on 16 vCPUs, summing to 2.4 min.", "BoltzTraP2, band interpolation and Boltzmann transport, 4 runs (10 atoms, 6 bands): from 11 s (240 irreducible k-points) to 20 s (1,480 irreducible k-points) on 4 vCPUs (Intel Xeon), summing to 58 s.", "Together these used 43 vCPU-minutes."]}}